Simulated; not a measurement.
{"formula": "AlN", "space_group": "F-43m", "property": "point defect", "of": {"defect": "C on N's site"}, "method": {"name": "r²SCAN supercell at one k-point, searched from several starting structures in PBEsol, corrected for its size, and set against HSE06's band edges", "program": "VASP 6.6.1, with our DFT code for the band edges and the permittivity, our DFT code for the search for higher spins, and pydefect 0.10.1 for the correction", "known_error": "Twenty-four acceptors' levels were 0.26 eV from measured ones on average, and mostly too deep; formation energies were 0.5 eV off for Schottky and Frenkel pairs, nearly all in halides, and a like calculation of neutral oxygen vacancies was 0.8 eV off."}, "notes": ["Aligned by the mean electrostatic potential, HSE06's valence-band top lies 0.68 eV below r²SCAN's, and its conduction-band bottom 0.06 eV below r²SCAN's, whose gap is 3.93 eV with the supercell's settings. Unless it is said below, a deep level stays put while those edges move, so its depth changes by that edge's shift.", "The remaining notes are on the crystal's structure and ground state.", "The gap in r²SCAN is typically 20 to 30% too narrow, by our tests."], "caution": "Some of these results are doubtful; see the notes after them.", "structure": {"cell": {"a": 4.37}, "sites": [["Al", "4a", 0, 0, 0], ["N", "4c", 0.25, 0.25, 0.25]], "relaxed_in": "r²SCAN", "starting_structure": "a calculated one from the Materials Cloud three-dimensional crystals database, as copied in the data set Massive Atomic Diversity"}, "values": {"host_band_gap_eV": 4.55, "stable_charges": null, "transition_levels": [{"charges": "+2/+1", "above_valence_band_eV": null, "below_conduction_band_eV": null}, {"charges": "+1/0", "above_valence_band_eV": null, "below_conduction_band_eV": null}, {"charges": "0/-1", "above_valence_band_eV": 2.09, "below_conduction_band_eV": 2.46}], "formation_energy_with_fermi_level_at_valence_band_top_eV": {"+3": 0.97, "+2": null, "+1": null, "0": 2.24, "-1": 4.33}, "formation_energy_with_fermi_level_in_mid_gap_eV": 2.06, "growth_for_these_energies": {"favours_the_defect": "most", "chemical_potentials_from_elements_at_0_K_eV": {"C": 0.0, "N": -2.83}, "in_equilibrium_with": ["elemental C", "solid Al₄C₃ from the Materials Project"]}, "unpaired_electrons": {"+2": 3, "+1": 2, "0": 1, "-1": 0}, "capture_of_a_carrier": {"charge_before": 0, "captures": "electron", "zero_phonon_line_eV": 2.46, "relaxation_energy_eV": null, "mean_phonon_energy_meV": null, "huang_rhys_factor": null, "classical_barrier_to_nonradiative_capture_eV": null, "emission_peak_if_radiative_eV": null, "emission_width_at_300_K_eV": null}}, "ground_state": {"method": "r²SCAN", "program": "our DFT code", "energy_above_hull_meV_per_atom": 24, "magnetic_order": "none"}, "notes_on_the_results": {"notes": ["Charges from +3 to −1 were calculated, in a supercell of 72 atoms whose images lie 9.8 Å apart. There, at one mean-value k-point, away from Γ, VASP relaxed 15 defect structures with PBEsol, and then, with r²SCAN, the best at each charge that the defect held. A relaxation stops, often at its first step in the second functional, once it is predicted to gain under 4 meV more in the first or 8 meV in the second, and that gain is counted. One that runs out of steps may have up to 50 meV left. The size correction (after Kumagai and Oba) uses a static permittivity of 8.0.", "At a charge of −1, it has 4 Al at 1.90 Å, where N had 4 Al at 1.89 Å. At a charge of 0, with one unpaired electron and 53% of the atoms' spin on one C, it has 4 Al at 1.93 to 1.99 Å, where N had 4 Al at 1.89 Å. At a charge of +1, with two unpaired electrons and 53% of the atoms' spin on one C, it has 4 Al at 1.99 to 2.08 Å, where N had 4 Al at 1.89 Å. At a charge of +2, with three unpaired electrons and 49% of the atoms' spin on one C, it has 4 Al at 2.09 Å, where N had 4 Al at 1.89 Å.", "Where a closed shell's last filled and first empty orbitals lay close in energy and were at least partly localised, our DFT code relaxed it in r²SCAN both without spin and as a triplet. For the charge of +3, where they lay 0.51 eV apart, the triplet was then relaxed in VASP too, and there it lies 0.48 eV lower than the closed shell, and so takes its place. No state with opposed spins and no net moment was sought.", "At a charge of 0 the defect can capture an electron from the conduction-band bottom, which frees 2.46 eV. The energy that the atoms then give to phonons is too sensitive to the small forces that were left on the initial structure, so it isn't given, and nor is what follows from it. Any error in HSE06's gap passes into these energies.", "This method gives each carrier all of its band edge's move from r²SCAN to HSE06, or none of it, though a carrier may really take a part. Carriers that several atoms near the defect share are given none, which may leave the calculated state too low at a charge of +3, +2, +1 and 0. So the energy at a charge of +2 or +1 turns on that, and isn't settled. That leaves the list of stable charges and the levels (+2/+1) and (+1/0) unsettled.", "These numbers aren't settled, and are only for information. The charges that came out stable are +2, +1, 0 and −1. With the Fermi level at the valence-band top, the formation energy came out at 0.91 eV at a charge of +2 and 1.16 eV at +1. Counted from the valence-band top, the runs put the level (+2/+1) at 0.25 eV and the level (+1/0) at 1.08 eV.", "N₂ is taken as no richer than at 1000 K and 1 bar, and all else is at 0 K. With the Fermi level less than 0.22 eV below the conduction-band bottom its energy is below zero, so it would form until it had pushed the Fermi level back.", "At a charge of +3, where it isn't stable, the last carriers may be the band's own, which only so small a cell holds near the defect. The size correction reaches 2.1 eV, so the energy at a charge of +3 is less sure. Each charge's spin was chosen in PBEsol, unless a triplet was run as above, and at a k-point that splits degenerate levels, so a higher one may be the true one. Only the nearest neighbours are listed, so longer bonds may be left out. HSE06 often makes so wide a gap too narrow, by a few tenths of an eV or, in the widest, by over 2 eV, so levels may lie further from one edge or both than is given, and one just inside the true gap may be missed. The edges' error also passes into the formation energies of charged states, and of those with a shallow or localised carrier.", "The remaining notes are on the crystal's structure and ground state.", "The crystal lies 24 meV per atom above another structure of this formula, a measured one (COD 9008860) in space group P6_3mc."]}, "run_times": {"this_property": ["Our DFT code, r²SCAN single point (2 atoms, 432 k-points): 3 s on 4 vCPUs (Intel Xeon).", "Our DFT code, HSE06 single point with band energies (2 atoms, 6×6×6 k-mesh, bands at 1 k-point): 2 s on 16 vCPUs (Intel Xeon).", "Our DFT code, r²SCAN single point with band energies (2 atoms, 10×10×10 k-mesh, bands at 4 k-points): 6 s on 4 vCPUs (Intel Xeon).", "Our DFT code, r²SCAN DFPT Γ-point phonons, permittivity and Born charges with their ground state (2 atoms, 432 k-points, further k-points of its own for the field's response): 6 s on 4 vCPUs (Intel Xeon).", "pydefect, finite-size charge corrections, 21 runs: 2 to 3 s each on 4 vCPUs (AMD EPYC), summing to 53 s.", "Our DFT code, r²SCAN relaxation of a supercell's atoms, to compare its spins, 2 runs (72 atoms, 1 k-point): 28 s (2 steps) and 5.4 min (spin-polarised, 5 steps) on 4 vCPUs (Intel Xeon).", "Its runs, timed or not, include those on the perfect crystal, and any on an element, but not those behind its hull of competing phases."]}}